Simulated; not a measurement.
{"formula": "Ca11SnSb9", "space_group": "Iba2", "property": "electric field gradients and quadrupole couplings", "method": {"name": "r²SCAN+rVV10", "program": "dft", "known_error": "In our tests on 74 crystals, 83 quadrupole couplings of various elements lay typically 10% from the measured ones, and within 25% four times in five, though small ones can be far off."}, "notes": ["The gradients are for atoms at rest. Vzz is the tensor's principal value of largest size. A coupling is the size of eQVzz/h, for the isotope's tabulated quadrupole moment Q (Stone, IAEA, INDC(NDS)-0833, 2021). A site's number counts its element's sites in the structure's order.", "Spin–orbit coupling is left out, which can move the gradients at and beside Sn and Sb. In our tests it moved some heavy elements' by next to nothing, and Bi's in Bi₂Se₃ by over half."], "structure": {"cell": {"a": 11.898, "b": 12.504, "c": 16.731}, "sites": [["Ca", "4a", 0, 0, 0], ["Ca", "8c", 0.0727, 0.2779, 0.027], ["Ca", "8c", 0.0815, 0.271, 0.3432], ["Ca", "8c", 0.1665, 0.1766, 0.6848], ["Ca", "8c", 0.1827, 0.4468, 0.554], ["Ca", "8c", 0.185, 0.4433, 0.8144], ["Sn", "4a", 0, 0, 0.2937], ["Sb", "4b", 0, 0.5, 0.433], ["Sb", "8c", 0.0337, 0.3911, 0.1872], ["Sb", "8c", 0.1354, 0.1169, 0.1784], ["Sb", "8c", 0.1621, 0.1554, 0.8752], ["Sb", "8c", 0.175, 0.1755, 0.5017]], "relaxed_in": "r²SCAN+rVV10", "starting_structure": "a guess, made by putting other elements into another crystal's structure, and relaxing or resizing it with learned potentials"}, "values": {"sites": {"Ca1": {"Vzz_1e21_V_per_m2": -4.47, "asymmetry": 0.01, "isotope": "43Ca", "quadrupole_coupling_size_MHz": 4.41, "highest_NQR_line_MHz": 0.946}, "Ca2": {"Vzz_1e21_V_per_m2": 1.93, "asymmetry": 0.26, "isotope": "43Ca", "quadrupole_coupling_size_MHz": 1.9, "highest_NQR_line_MHz": 0.405}, "Ca3": {"Vzz_1e21_V_per_m2": -2.47, "asymmetry": 0.58, "isotope": "43Ca", "quadrupole_coupling_size_MHz": 2.43, "highest_NQR_line_MHz": 0.503}, "Ca4": {"Vzz_1e21_V_per_m2": -3.0, "asymmetry": 0.11, "isotope": "43Ca", "quadrupole_coupling_size_MHz": 2.96, "highest_NQR_line_MHz": 0.634}, "Ca5": {"Vzz_1e21_V_per_m2": -2.9, "asymmetry": 0.52, "isotope": "43Ca", "quadrupole_coupling_size_MHz": 2.86, "highest_NQR_line_MHz": 0.596}, "Ca6": {"Vzz_1e21_V_per_m2": -3.02, "asymmetry": 0.4, "isotope": "43Ca", "quadrupole_coupling_size_MHz": 2.98, "highest_NQR_line_MHz": 0.627}, "Sn": {"Vzz_1e21_V_per_m2": 7.14, "asymmetry": 0.55}, "Sb1": {"Vzz_1e21_V_per_m2": 10.4, "asymmetry": 0.04, "Vzz_axis": "along b", "isotope": "121Sb", "quadrupole_coupling_size_MHz": 136, "highest_NQR_line_MHz": 40.9}, "Sb2": {"Vzz_1e21_V_per_m2": 32.3, "asymmetry": 0.68, "Vzz_axis": "towards a neighbouring Sb", "isotope": "121Sb", "quadrupole_coupling_size_MHz": 425, "highest_NQR_line_MHz": 118}, "Sb3": {"Vzz_1e21_V_per_m2": 21.1, "asymmetry": 0.24, "Vzz_axis": "towards a neighbouring Sn", "isotope": "121Sb", "quadrupole_coupling_size_MHz": 277, "highest_NQR_line_MHz": 82.1}, "Sb4": {"Vzz_1e21_V_per_m2": 29.0, "asymmetry": 0.35, "Vzz_axis": "towards a neighbouring Sn", "isotope": "121Sb", "quadrupole_coupling_size_MHz": 380, "highest_NQR_line_MHz": 112}, "Sb5": {"Vzz_1e21_V_per_m2": -8.59, "asymmetry": 0.19, "Vzz_axis": "at 51° to its shortest bond (to Ca)", "isotope": "121Sb", "quadrupole_coupling_size_MHz": 113, "highest_NQR_line_MHz": 33.6}}}, "ground_state": {"method": "r²SCAN+rVV10", "program": "dft", "energy_above_hull_meV_per_atom": 2, "magnetic_order": "none"}, "notes_on_the_results": {"notes": ["By Löwdin's projections, Sb2's p orbital along the axis of Vzz holds 1.02 electrons, and the two across it 1.46 each on average; Sb3's p orbital along the axis of Vzz holds 1.13 electrons, and the two across it 1.44 each on average; Sb4's p orbital along the axis of Vzz holds 1.07 electrons, and the two across it 1.45 each on average. These counts move charge from anions to cations, so they compare only between sites with like neighbours, and to about 0.03 electron. In our tests such counts followed large changes of a gradient, but not always those of about 10%.", "At Ca1, Ca2, Ca3, Ca4, Ca5, Ca6 and Sn, a coarser mesh of k-points may change the gradient by up to a quarter, or by 0.04 × 10²¹ V/m² where it is small.", "The remaining notes are on the crystal's structure and ground state.", "The ground state's Fermi level lies about 0.1 eV above a gap of about 0.7 eV, with 2 electrons between them for every 42 atoms."]}, "run_times": {"this_property": ["r²SCAN+rVV10 single point with electric field gradients, 2 runs (42 atoms): 53 s (48 k-points) and 1.8 min (96 k-points) on 16 vCPUs (AMD EPYC).", "r²SCAN+rVV10 single point (42 atoms, 72 k-points): 2.3 min on 16 vCPUs (AMD EPYC).", "Together these used 79 vCPU-minutes."]}}